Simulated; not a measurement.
{"formula": "MgAg3Au2", "space_group": "R32", "property": "orbital make-up of the electronic states", "method": {"name": "r²SCAN, with Löwdin's projections of the states", "program": "our DFT code", "known_error": "In our tests on 61 crystals, our DFT code and VASP agreed within 0.05 eV on a centre and 1 point on a share nine times in ten, but another choice of orbitals often changes a share by 10 to 60% of itself, and typically moves a centre by 0.1 eV, or by 0.3 for an early metal's d and 0.7 for a metal's p."}, "notes": ["Our DFT code projects the states on free atoms' orbitals, made orthogonal by Löwdin's method, and our own script averages over energy, so counts and shares are approximate.", "A shell's centre is the mean energy of the middle 80% of its filled states, over all its element's atoms, and its marks are the means around their 10% and 90% points. Its count includes its share of the bonds, so a formally empty shell has one too.", "Energies are from the Fermi level, and states are counted down to −12 eV. A shell may have gaps between its marks, so its centre is a mean and needn't be a level. Weight in a distant band can pull a mark far out, and the centre too.", "Densities of states are of both spins, and are converged to about 5%, except beside narrow peaks and in dips. Those at the Fermi level are averaged over about 0.1 eV, so beside a steep edge they take in its tail.", "These states are calculated without spin–orbit coupling, which would split Au 5d."], "caution": "Some of these results are doubtful; see the notes after them.", "structure": {"cell": {"a": 4.998, "c": 14.457}, "sites": [["Mg", "3a", 0, 0, 0], ["Ag", "9e", 0.6692, 0, 0.5], ["Au", "6c", 0, 0, 0.3316]], "relaxed_in": "r²SCAN", "starting_structure": "a calculated one, made by putting other elements into a structure from the Materials Project or the Crystallography Open Database and relaxing it with the learned potential PET-OMat"}, "values": {"filled_shells": {"Ag 4d": {"electrons_per_atom": 9.9, "centre_eV": -4.89, "lower_mark_eV": -6.3, "upper_mark_eV": -3.4}, "Au 5d": {"electrons_per_atom": 9.8, "centre_eV": -4.56, "lower_mark_eV": -6.2, "upper_mark_eV": -3.0}}, "states_at_the_fermi_level_per_eV_per_atom": 0.27, "mean_states_per_eV_per_atom_in_ranges_from_the_fermi_level": {"−1.5 to 0 eV": 0.26, "−0.3 to 0 eV": 0.27, "0 to 0.3 eV": 0.26, "0 to 1.5 eV": 0.26}, "shares_at_the_fermi_level_percent": {"Au 5d": 8, "Ag 4d": 7, "the rest": 86}, "states_at_the_fermi_level_per_eV_per_atom_of_its_element": {"Ag 4d": 0.037, "Au 5d": 0.062}}, "ground_state": {"method": "r²SCAN", "program": "our DFT code", "energy_above_hull_meV_per_atom": 34, "magnetic_order": "none"}, "notes_on_the_results": {"notes": ["Within 1.5 eV of the Fermi level the density of states, per eV and atom and averaged over about 0.1 eV, is highest (0.29) at +0.65 eV. Within 1.5 eV of the Fermi level it is lowest (0.23) at +1.35 eV.", "The rest of the states lies in shells that aren't named, such as most elements' outer s, or in no orbital, as between the atoms. At the Fermi level it is so large that the named shells are a poor description. Most metals' empty p shells aren't projected on, so their neighbours' counts and shares take in part of that weight."]}, "run_times": {"this_property": ["Our DFT code, r²SCAN single point with density of states (6 atoms, 9×9×9 k-mesh, 16×16×16 k-mesh for the density of states): 26 s on 16 vCPUs (AMD EPYC)."]}}